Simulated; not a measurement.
{"formula": "CaAl2Si2O8", "space_group": "P-1", "property": "infrared spectrum", "method": {"name": "r²SCAN, from the harmonic vibrations at Γ and the Born charges", "program": "dft", "known_error": "In our tests of r²SCAN on 200 measured infrared and Raman lines of 41 crystals, half of the frequencies were within 1.6% and nine in ten within 7%, soft ones worst, but no intensity was compared with a measurement."}, "notes": ["By symmetry, the optical modes are 78Ag, seen in Raman spectra alone; and 75Au, seen in infrared spectra alone.", "Only a few kinds of bond are examined in naming a mode's motion, so it may also stretch others.", "The lines are at their harmonic, transverse frequencies. Stability away from Γ wasn't calculated. Intensities are areas, averaged over directions and for a mole of the formula as it's written. A relative one has the largest as 100, and is null where symmetry forbids the line. Only the main shares of the kinetic energy are given.", "The remaining notes are on the crystal's structure and ground state.", "The gap in r²SCAN is typically 20 to 30% too narrow, by our tests."], "structure": {"cell": {"a": 8.149, "b": 8.765, "c": 9.474, "alpha": 89.68, "beta": 82.3, "gamma": 84.89}, "sites": [["Ca", "2i", 0.1892, 0.0816, 0.0767], ["Ca", "2i", 0.2677, 0.4224, 0.5], ["Al", "2i", 0.0238, 0.7778, 0.555], ["Al", "2i", 0.1114, 0.7278, 0.0475], ["Al", "2i", 0.3802, 0.4324, 0.8101], ["Al", "2i", 0.4997, 0.0598, 0.3112], ["Si", "2i", 0.0016, 0.4458, 0.2061], ["Si", "2i", 0.1064, 0.07, 0.706], ["Si", "2i", 0.4044, 0.7607, 0.4459], ["Si", "2i", 0.4762, 0.7462, 0.9544], ["O", "2i", 0.0066, 0.0651, 0.331], ["O", "2i", 0.0088, 0.7002, 0.8982], ["O", "2i", 0.026, 0.12, 0.8703], ["O", "2i", 0.0664, 0.3778, 0.3531], ["O", "2i", 0.089, 0.2071, 0.5901], ["O", "2i", 0.1337, 0.5592, 0.1377], ["O", "2i", 0.1828, 0.4658, 0.7539], ["O", "2i", 0.2282, 0.6983, 0.5108], ["O", "2i", 0.2924, 0.8255, 0.0217], ["O", "2i", 0.295, 0.0102, 0.7122], ["O", "2i", 0.3725, 0.9148, 0.3596], ["O", "2i", 0.3955, 0.2802, 0.9289], ["O", "2i", 0.4329, 0.1314, 0.1536], ["O", "2i", 0.4455, 0.5958, 0.8723], ["O", "2i", 0.4748, 0.2154, 0.4325], ["O", "2i", 0.4974, 0.3887, 0.6414]], "relaxed_in": "r²SCAN", "starting_structure": "a calculated one from the Materials Project"}, "values": {"infrared_active_lines": 75, "strongest_line_cm-1": 897, "its_intensity_km_per_mol": 1121, "total_intensity_km_per_mol": 8830, "highest_polar_longitudinal_frequency_cm-1": 1197, "lines": [{"frequency_cm-1": 61, "symmetry": "Au", "relative_intensity": 3, "raman_active": false, "kinetic_energy": "O 44%, Ca 33%"}, {"frequency_cm-1": 65, "symmetry": "Ag", "relative_intensity": null, "raman_active": true, "kinetic_energy": "O 51%, Ca 30%"}, {"frequency_cm-1": 69, "symmetry": "Ag", "relative_intensity": null, "raman_active": true, "kinetic_energy": "Ca 69%, O 26%"}, {"frequency_cm-1": 91, "symmetry": "Au", "relative_intensity": 0, "raman_active": false, "kinetic_energy": "O 62%, Si 17%"}, {"frequency_cm-1": 96, "symmetry": "Ag", "relative_intensity": null, "raman_active": true, "kinetic_energy": "O 59%, Ca 27%"}, {"frequency_cm-1": 102, "symmetry": "Au", "relative_intensity": 0, "raman_active": false, "kinetic_energy": "O 44%, Ca 44%"}, {"frequency_cm-1": 102, "symmetry": "Ag", "relative_intensity": null, "raman_active": true, "kinetic_energy": "O 63%, Ca 24%"}, {"frequency_cm-1": 110, "symmetry": "Ag", "relative_intensity": null, "raman_active": true, "kinetic_energy": "O 68%"}, {"frequency_cm-1": 111, "symmetry": "Au", "relative_intensity": 4, "raman_active": false, "kinetic_energy": "O 56%, Ca 32%"}, {"frequency_cm-1": 119, "symmetry": "Au", "relative_intensity": 2, "raman_active": false, "kinetic_energy": "O 53%, Ca 25%"}, {"frequency_cm-1": 127, "symmetry": "Ag", "relative_intensity": null, "raman_active": true, "kinetic_energy": "O 70%, Si 15%"}, {"frequency_cm-1": 133, "symmetry": "Ag", "relative_intensity": null, "raman_active": true, "kinetic_energy": "O 80%"}, {"frequency_cm-1": 137, "symmetry": "Ag", "relative_intensity": null, "raman_active": true, "kinetic_energy": "O 60%, Si 15%"}, {"frequency_cm-1": 137, "symmetry": "Au", "relative_intensity": 4, "raman_active": false, "kinetic_energy": "O 67%, Ca 24%"}, {"frequency_cm-1": 144, "symmetry": "Au", "relative_intensity": 0, "raman_active": false, "kinetic_energy": "O 62%"}, {"frequency_cm-1": 146, "symmetry": "Ag", "relative_intensity": null, "raman_active": true, "kinetic_energy": "O 64%, Al 21%"}, {"frequency_cm-1": 153, "symmetry": "Au", "relative_intensity": 0, "raman_active": false, "kinetic_energy": "O 56%, Si 16%"}, {"frequency_cm-1": 156, "symmetry": "Ag", "relative_intensity": null, "raman_active": true, "kinetic_energy": "O 46%, Ca 27%"}, {"frequency_cm-1": 162, "symmetry": "Ag", "relative_intensity": null, "raman_active": true, "kinetic_energy": "O 69%"}, {"frequency_cm-1": 163, "symmetry": "Au", "relative_intensity": 2, "raman_active": false, "kinetic_energy": "O 47%, Ca 25%, Al 16%"}, {"frequency_cm-1": 167, "symmetry": "Au", "relative_intensity": 3, "raman_active": false, "kinetic_energy": "O 73%"}, {"frequency_cm-1": 167, "symmetry": "Ag", "relative_intensity": null, "raman_active": true, "kinetic_energy": "O 67%, Ca 18%"}, {"frequency_cm-1": 175, "symmetry": "Ag", "relative_intensity": null, "raman_active": true, "kinetic_energy": "Ca 41%, O 40%"}, {"frequency_cm-1": 180, "symmetry": "Au", "relative_intensity": 4, "raman_active": false, "kinetic_energy": "O 69%, Ca 19%"}, {"frequency_cm-1": 182, "symmetry": "Ag", "relative_intensity": null, "raman_active": true, "kinetic_energy": "O 54%, Ca 16%"}, {"frequency_cm-1": 183, "symmetry": "Ag", "relative_intensity": null, "raman_active": true, "kinetic_energy": "O 68%, Al 19%"}, {"frequency_cm-1": 185, "symmetry": "Ag", "relative_intensity": null, "raman_active": true, "kinetic_energy": "O 61%"}, {"frequency_cm-1": 196, "symmetry": "Au", "relative_intensity": 3, "raman_active": false, "kinetic_energy": "O 66%, Ca 22%"}, {"frequency_cm-1": 198, "symmetry": "Ag", "relative_intensity": null, "raman_active": true, "kinetic_energy": "O 47%, Ca 24%, Si 16%"}, {"frequency_cm-1": 202, "symmetry": "Au", "relative_intensity": 0, "raman_active": false, "kinetic_energy": "O 74%, Ca 17%"}, {"frequency_cm-1": 208, "symmetry": "Au", "relative_intensity": 2, "raman_active": false, "kinetic_energy": "O 65%, Si 16%"}, {"frequency_cm-1": 210, "symmetry": "Ag", "relative_intensity": null, "raman_active": true, "kinetic_energy": "O 64%"}, {"frequency_cm-1": 211, "symmetry": "Au", "relative_intensity": 2, "raman_active": false, "kinetic_energy": "O 71%, Ca 15%"}, {"frequency_cm-1": 215, "symmetry": "Ag", "relative_intensity": null, "raman_active": true, "kinetic_energy": "Ca 54%, O 31%"}, {"frequency_cm-1": 224, "symmetry": "Ag", "relative_intensity": null, "raman_active": true, "kinetic_energy": "O 50%, Ca 24%, Si 16%"}, {"frequency_cm-1": 226, "symmetry": "Au", "relative_intensity": 3, "raman_active": false, "kinetic_energy": "O 64%, Ca 18%"}, {"frequency_cm-1": 227, "symmetry": "Ag", "relative_intensity": null, "raman_active": true, "kinetic_energy": "O 62%"}, {"frequency_cm-1": 231, "symmetry": "Au", "relative_intensity": 5, "raman_active": false, "kinetic_energy": "O 55%, Ca 30%"}, {"frequency_cm-1": 241, "symmetry": "Au", "relative_intensity": 4, "raman_active": false, "kinetic_energy": "Ca 50%, O 32%"}, {"frequency_cm-1": 241, "symmetry": "Ag", "relative_intensity": null, "raman_active": true, "kinetic_energy": "O 60%, Si 20%"}, {"frequency_cm-1": 245, "symmetry": "Au", "relative_intensity": 0, "raman_active": false, "kinetic_energy": "O 52%, Ca 30%"}, {"frequency_cm-1": 247, "symmetry": "Ag", "relative_intensity": null, "raman_active": true, "kinetic_energy": "O 47%, Si 22%, Al 18%"}, {"frequency_cm-1": 251, "symmetry": "Au", "relative_intensity": 1, "raman_active": false, "kinetic_energy": "O 61%, Ca 25%"}, {"frequency_cm-1": 252, "symmetry": "Ag", "relative_intensity": null, "raman_active": true, "kinetic_energy": "O 49%, Al 25%, Si 18%"}, {"frequency_cm-1": 260, "symmetry": "Ag", "relative_intensity": null, "raman_active": true, "kinetic_energy": "O 68%, Al 16%"}, {"frequency_cm-1": 267, "symmetry": "Ag", "relative_intensity": null, "raman_active": true, "kinetic_energy": "O 59%, Ca 17%, Al 15%"}, {"frequency_cm-1": 273, "symmetry": "Au", "relative_intensity": 3, "raman_active": false, "kinetic_energy": "O 83%"}, {"frequency_cm-1": 274, "symmetry": "Au", "relative_intensity": 4, "raman_active": false, "kinetic_energy": "O 59%, Ca 22%"}, {"frequency_cm-1": 278, "symmetry": "Au", "relative_intensity": 0, "raman_active": false, "kinetic_energy": "O 72%"}, {"frequency_cm-1": 284, "symmetry": "Au", "relative_intensity": 1, "raman_active": false, "kinetic_energy": "O 69%"}, {"frequency_cm-1": 287, "symmetry": "Ag", "relative_intensity": null, "raman_active": true, "kinetic_energy": "O 60%, Al 22%"}, {"frequency_cm-1": 299, "symmetry": "Au", "relative_intensity": 3, "raman_active": false, "kinetic_energy": "O 78%, Al 16%"}, {"frequency_cm-1": 302, "symmetry": "Ag", "relative_intensity": null, "raman_active": true, "kinetic_energy": "O 71%, Ca 15%"}, {"frequency_cm-1": 310, "symmetry": "Au", "relative_intensity": 5, "raman_active": false, "kinetic_energy": "O 67%"}, {"frequency_cm-1": 311, "symmetry": "Ag", "relative_intensity": null, "raman_active": true, "kinetic_energy": "O 67%, Ca 19%"}, {"frequency_cm-1": 320, "symmetry": "Ag", "relative_intensity": null, "raman_active": true, "kinetic_energy": "O 70%"}, {"frequency_cm-1": 322, "symmetry": "Au", "relative_intensity": 9, "raman_active": false, "kinetic_energy": "O 72%"}, {"frequency_cm-1": 335, "symmetry": "Au", "relative_intensity": 7, "raman_active": false, "kinetic_energy": "O 57%, Al 36%"}, {"frequency_cm-1": 335, "symmetry": "Ag", "relative_intensity": null, "raman_active": true, "kinetic_energy": "O 70%"}, {"frequency_cm-1": 339, "symmetry": "Au", "relative_intensity": 5, "raman_active": false, "kinetic_energy": "O 60%, Al 31%"}, {"frequency_cm-1": 340, "symmetry": "Ag", "relative_intensity": null, "raman_active": true, "kinetic_energy": "O 71%, Al 19%"}, {"frequency_cm-1": 348, "symmetry": "Au", "relative_intensity": 1, "raman_active": false, "kinetic_energy": "O 81%"}, {"frequency_cm-1": 361, "symmetry": "Au", "relative_intensity": 11, "raman_active": false, "kinetic_energy": "O 66%, Al 24%"}, {"frequency_cm-1": 362, "symmetry": "Ag", "relative_intensity": null, "raman_active": true, "kinetic_energy": "O 60%, Al 31%"}, {"frequency_cm-1": 363, "symmetry": "Ag", "relative_intensity": null, "raman_active": true, "kinetic_energy": "O 79%"}, {"frequency_cm-1": 367, "symmetry": "Au", "relative_intensity": 9, "raman_active": false, "kinetic_energy": "O 74%, Al 20%"}, {"frequency_cm-1": 368, "symmetry": "Ag", "relative_intensity": null, "raman_active": true, "kinetic_energy": "O 88%"}, {"frequency_cm-1": 378, "symmetry": "Au", "relative_intensity": 17, "raman_active": false, "kinetic_energy": "O 63%, Al 28%"}, {"frequency_cm-1": 386, "symmetry": "Au", "relative_intensity": 10, "raman_active": false, "kinetic_energy": "O 71%, Al 17%"}, {"frequency_cm-1": 393, "symmetry": "Ag", "relative_intensity": null, "raman_active": true, "kinetic_energy": "O 57%, Al 29%"}, {"frequency_cm-1": 397, "symmetry": "Ag", "relative_intensity": null, "raman_active": true, "kinetic_energy": "O 65%, Al 25%"}, {"frequency_cm-1": 402, "symmetry": "Au", "relative_intensity": 1, "raman_active": false, "kinetic_energy": "O 69%, Al 23%"}, {"frequency_cm-1": 407, "symmetry": "Ag", "relative_intensity": null, "raman_active": true, "kinetic_energy": "O 59%, Al 33%"}, {"frequency_cm-1": 410, "symmetry": "Ag", "relative_intensity": null, "raman_active": true, "kinetic_energy": "O 68%, Al 17%"}, {"frequency_cm-1": 411, "symmetry": "Au", "relative_intensity": 4, "raman_active": false, "kinetic_energy": "O 66%, Al 21%"}, {"frequency_cm-1": 424, "symmetry": "Ag", "relative_intensity": null, "raman_active": true, "kinetic_energy": "O 60%, Al 21%, Si 19%"}, {"frequency_cm-1": 424, "symmetry": "Ag", "relative_intensity": null, "raman_active": true, "kinetic_energy": "O 69%, Al 16%"}, {"frequency_cm-1": 432, "symmetry": "Au", "relative_intensity": 3, "raman_active": false, "kinetic_energy": "O 60%, Al 25%"}, {"frequency_cm-1": 434, "symmetry": "Au", "relative_intensity": 1, "raman_active": false, "kinetic_energy": "O 69%, Si 16%"}, {"frequency_cm-1": 437, "symmetry": "Ag", "relative_intensity": null, "raman_active": true, "kinetic_energy": "O 79%"}, {"frequency_cm-1": 444, "symmetry": "Au", "relative_intensity": 3, "raman_active": false, "kinetic_energy": "O 67%, Si 16%, Al 15%"}, {"frequency_cm-1": 457, "symmetry": "Au", "relative_intensity": 0, "raman_active": false, "kinetic_energy": "O 78%"}, {"frequency_cm-1": 464, "symmetry": "Ag", "relative_intensity": null, "raman_active": true, "kinetic_energy": "O 74%"}, {"frequency_cm-1": 468, "symmetry": "Au", "relative_intensity": 2, "raman_active": false, "kinetic_energy": "O 65%, Si 18%, Al 15%"}, {"frequency_cm-1": 471, "symmetry": "Ag", "relative_intensity": null, "raman_active": true, "kinetic_energy": "O 75%, Al 15%"}, {"frequency_cm-1": 476, "symmetry": "Au", "relative_intensity": 0, "raman_active": false, "kinetic_energy": "O 72%"}, {"frequency_cm-1": 483, "symmetry": "Ag", "relative_intensity": null, "raman_active": true, "kinetic_energy": "O 67%, Al 17%"}, {"frequency_cm-1": 491, "symmetry": "Au", "relative_intensity": 5, "raman_active": false, "kinetic_energy": "O 73%, Si 19%"}, {"frequency_cm-1": 503, "symmetry": "Ag", "relative_intensity": null, "raman_active": true, "kinetic_energy": "O 72%, Si 18%"}, {"frequency_cm-1": 512, "symmetry": "Ag", "relative_intensity": null, "raman_active": true, "kinetic_energy": "O 79%, Al 15%"}, {"frequency_cm-1": 521, "symmetry": "Au", "relative_intensity": 5, "raman_active": false, "kinetic_energy": "O 68%, Si 25%"}, {"frequency_cm-1": 522, "symmetry": "Ag", "relative_intensity": null, "raman_active": true, "kinetic_energy": "O 62%, Si 21%, Al 16%"}, {"frequency_cm-1": 533, "symmetry": "Au", "relative_intensity": 13, "raman_active": false, "kinetic_energy": "O 62%, Al 24%"}, {"frequency_cm-1": 553, "symmetry": "Ag", "relative_intensity": null, "raman_active": true, "kinetic_energy": "O 75%"}, {"frequency_cm-1": 555, "symmetry": "Au", "relative_intensity": 20, "raman_active": false, "kinetic_energy": "O 68%, Al 18%"}, {"frequency_cm-1": 565, "symmetry": "Au", "relative_intensity": 14, "raman_active": false, "kinetic_energy": "O 47%, Al 32%, Si 22%"}, {"frequency_cm-1": 568, "symmetry": "Ag", "relative_intensity": null, "raman_active": true, "kinetic_energy": "O 69%, Al 16%"}, {"frequency_cm-1": 574, "symmetry": "Au", "relative_intensity": 34, "raman_active": false, "kinetic_energy": "O 45%, Al 36%, Si 19%"}, {"frequency_cm-1": 591, "symmetry": "Ag", "relative_intensity": null, "raman_active": true, "kinetic_energy": "O 51%, Si 28%, Al 21%"}, {"frequency_cm-1": 599, "symmetry": "Au", "relative_intensity": 8, "raman_active": false, "kinetic_energy": "Al 37%, O 34%, Si 29%"}, {"frequency_cm-1": 605, "symmetry": "Ag", "relative_intensity": null, "raman_active": true, "kinetic_energy": "O 47%, Al 36%, Si 17%"}, {"frequency_cm-1": 619, "symmetry": "Au", "relative_intensity": 6, "raman_active": false, "kinetic_energy": "O 41%, Si 33%, Al 26%"}, {"frequency_cm-1": 620, "symmetry": "Ag", "relative_intensity": null, "raman_active": true, "kinetic_energy": "Al 38%, O 37%, Si 25%"}, {"frequency_cm-1": 633, "symmetry": "Au", "relative_intensity": 16, "raman_active": false, "kinetic_energy": "O 46%, Al 30%, Si 24%"}, {"frequency_cm-1": 644, "symmetry": "Ag", "relative_intensity": null, "raman_active": true, "kinetic_energy": "O 37%, Al 33%, Si 30%"}, {"frequency_cm-1": 670, "symmetry": "Au", "relative_intensity": 4, "raman_active": false, "kinetic_energy": "O 36%, Al 36%, Si 27%"}, {"frequency_cm-1": 677, "symmetry": "Au", "relative_intensity": 10, "raman_active": false, "kinetic_energy": "Al 48%, O 31%, Si 21%"}, {"frequency_cm-1": 684, "symmetry": "Au", "relative_intensity": 9, "raman_active": false, "kinetic_energy": "O 47%, Al 33%, Si 20%"}, {"frequency_cm-1": 684, "symmetry": "Ag", "relative_intensity": null, "raman_active": true, "kinetic_energy": "O 41%, Al 39%, Si 20%"}, {"frequency_cm-1": 692, "symmetry": "Ag", "relative_intensity": null, "raman_active": true, "kinetic_energy": "Al 45%, O 33%, Si 22%"}, {"frequency_cm-1": 705, "symmetry": "Ag", "relative_intensity": null, "raman_active": true, "kinetic_energy": "Al 38%, O 35%, Si 26%"}, {"frequency_cm-1": 711, "symmetry": "Au", "relative_intensity": 2, "raman_active": false, "kinetic_energy": "Al 38%, O 33%, Si 29%"}, {"frequency_cm-1": 714, "symmetry": "Ag", "relative_intensity": null, "raman_active": true, "kinetic_energy": "Al 43%, O 29%, Si 27%"}, {"frequency_cm-1": 729, "symmetry": "Au", "relative_intensity": 10, "raman_active": false, "kinetic_energy": "Al 38%, O 38%, Si 24%"}, {"frequency_cm-1": 736, "symmetry": "Au", "relative_intensity": 6, "raman_active": false, "kinetic_energy": "O 42%, Al 31%, Si 27%"}, {"frequency_cm-1": 741, "symmetry": "Ag", "relative_intensity": null, "raman_active": true, "kinetic_energy": "Al 38%, O 36%, Si 26%"}, {"frequency_cm-1": 754, "symmetry": "Au", "relative_intensity": 4, "raman_active": false, "kinetic_energy": "O 41%, Al 37%, Si 22%"}, {"frequency_cm-1": 762, "symmetry": "Ag", "relative_intensity": null, "raman_active": true, "kinetic_energy": "Al 38%, O 37%, Si 25%"}, {"frequency_cm-1": 765, "symmetry": "Au", "relative_intensity": 3, "raman_active": false, "kinetic_energy": "O 41%, Al 39%, Si 20%"}, {"frequency_cm-1": 773, "symmetry": "Ag", "relative_intensity": null, "raman_active": true, "kinetic_energy": "Al 39%, O 38%, Si 23%"}, {"frequency_cm-1": 791, "symmetry": "Ag", "relative_intensity": null, "raman_active": true, "kinetic_energy": "O 42%, Al 35%, Si 23%"}, {"frequency_cm-1": 897, "symmetry": "Au", "relative_intensity": 100, "raman_active": false, "kinetic_energy": "O 68%, Si 30%", "motion": "stretches Si–O"}, {"frequency_cm-1": 900, "symmetry": "Ag", "relative_intensity": null, "raman_active": true, "kinetic_energy": "O 67%, Si 31%", "motion": "stretches Si–O"}, {"frequency_cm-1": 910, "symmetry": "Au", "relative_intensity": 64, "raman_active": false, "kinetic_energy": "O 70%, Si 27%", "motion": "stretches Si–O"}, {"frequency_cm-1": 912, "symmetry": "Ag", "relative_intensity": null, "raman_active": true, "kinetic_energy": "O 70%, Si 28%", "motion": "stretches Si–O"}, {"frequency_cm-1": 917, "symmetry": "Ag", "relative_intensity": null, "raman_active": true, "kinetic_energy": "O 70%, Si 27%", "motion": "stretches Si–O"}, {"frequency_cm-1": 923, "symmetry": "Au", "relative_intensity": 29, "raman_active": false, "kinetic_energy": "O 70%, Si 27%", "motion": "stretches Si–O"}, {"frequency_cm-1": 938, "symmetry": "Au", "relative_intensity": 22, "raman_active": false, "kinetic_energy": "O 71%, Si 26%", "motion": "stretches Si–O"}, {"frequency_cm-1": 942, "symmetry": "Ag", "relative_intensity": null, "raman_active": true, "kinetic_energy": "O 70%, Si 25%", "motion": "stretches Si–O"}, {"frequency_cm-1": 951, "symmetry": "Ag", "relative_intensity": null, "raman_active": true, "kinetic_energy": "O 78%, Si 20%", "motion": "stretches Si–O"}, {"frequency_cm-1": 954, "symmetry": "Au", "relative_intensity": 48, "raman_active": false, "kinetic_energy": "O 73%, Si 23%", "motion": "stretches Si–O"}, {"frequency_cm-1": 962, "symmetry": "Ag", "relative_intensity": null, "raman_active": true, "kinetic_energy": "O 73%, Si 24%", "motion": "stretches Si–O"}, {"frequency_cm-1": 968, "symmetry": "Ag", "relative_intensity": null, "raman_active": true, "kinetic_energy": "O 80%", "motion": "stretches Si–O"}, {"frequency_cm-1": 971, "symmetry": "Au", "relative_intensity": 24, "raman_active": false, "kinetic_energy": "O 72%, Si 24%", "motion": "stretches Si–O"}, {"frequency_cm-1": 984, "symmetry": "Au", "relative_intensity": 5, "raman_active": false, "kinetic_energy": "O 76%, Si 17%", "motion": "stretches Si–O"}, {"frequency_cm-1": 984, "symmetry": "Ag", "relative_intensity": null, "raman_active": true, "kinetic_energy": "O 76%, Si 20%", "motion": "stretches Si–O"}, {"frequency_cm-1": 989, "symmetry": "Au", "relative_intensity": 20, "raman_active": false, "kinetic_energy": "O 74%, Si 21%", "motion": "stretches Si–O"}, {"frequency_cm-1": 994, "symmetry": "Ag", "relative_intensity": null, "raman_active": true, "kinetic_energy": "O 79%", "motion": "stretches Si–O"}, {"frequency_cm-1": 997, "symmetry": "Au", "relative_intensity": 5, "raman_active": false, "kinetic_energy": "O 79%", "motion": "stretches Si–O"}, {"frequency_cm-1": 1009, "symmetry": "Ag", "relative_intensity": null, "raman_active": true, "kinetic_energy": "O 83%", "motion": "stretches Si–O"}, {"frequency_cm-1": 1011, "symmetry": "Au", "relative_intensity": 7, "raman_active": false, "kinetic_energy": "O 81%", "motion": "stretches Si–O"}, {"frequency_cm-1": 1014, "symmetry": "Ag", "relative_intensity": null, "raman_active": true, "kinetic_energy": "O 72%, Si 24%", "motion": "stretches Si–O"}, {"frequency_cm-1": 1018, "symmetry": "Au", "relative_intensity": 9, "raman_active": false, "kinetic_energy": "O 77%, Si 20%", "motion": "stretches Si–O"}, {"frequency_cm-1": 1030, "symmetry": "Ag", "relative_intensity": null, "raman_active": true, "kinetic_energy": "O 74%, Si 24%", "motion": "stretches Si–O"}, {"frequency_cm-1": 1035, "symmetry": "Au", "relative_intensity": 31, "raman_active": false, "kinetic_energy": "O 76%, Si 20%", "motion": "stretches Si–O"}, {"frequency_cm-1": 1066, "symmetry": "Ag", "relative_intensity": null, "raman_active": true, "kinetic_energy": "O 72%, Si 25%", "motion": "stretches Si–O"}, {"frequency_cm-1": 1077, "symmetry": "Ag", "relative_intensity": null, "raman_active": true, "kinetic_energy": "O 70%, Si 27%", "motion": "stretches Si–O"}, {"frequency_cm-1": 1082, "symmetry": "Au", "relative_intensity": 41, "raman_active": false, "kinetic_energy": "O 69%, Si 29%", "motion": "stretches Si–O"}, {"frequency_cm-1": 1086, "symmetry": "Au", "relative_intensity": 7, "raman_active": false, "kinetic_energy": "O 71%, Si 25%", "motion": "stretches Si–O"}, {"frequency_cm-1": 1139, "symmetry": "Ag", "relative_intensity": null, "raman_active": true, "kinetic_energy": "O 77%, Si 20%", "motion": "stretches Si–O"}, {"frequency_cm-1": 1141, "symmetry": "Au", "relative_intensity": 30, "raman_active": false, "kinetic_energy": "O 76%, Si 21%", "motion": "stretches Si–O"}, {"frequency_cm-1": 1154, "symmetry": "Ag", "relative_intensity": null, "raman_active": true, "kinetic_energy": "O 75%, Si 23%", "motion": "stretches Si–O"}, {"frequency_cm-1": 1162, "symmetry": "Au", "relative_intensity": 29, "raman_active": false, "kinetic_energy": "O 76%, Si 20%", "motion": "stretches Si–O"}]}, "ground_state": {"method": "r²SCAN", "program": "dft", "energy_above_hull_meV_per_atom": 4, "magnetic_order": "none"}, "notes_on_the_results": {"notes": ["The Born charges, as means over directions and each element's atoms, are 2.41 for Ca, 2.69 for Al, 3.07 for Si and −1.74 for O. A line's dipole needn't follow from the mean Born charges, since their principal values run from −2.72 to −1.07 for O."]}, "run_times": {"this_property": ["r²SCAN DFPT Γ-point phonons, permittivity and Born charges with their ground state (52 atoms, 16 k-points, further k-points of its own for the field's response): 9 s on one H100 GPU."]}}